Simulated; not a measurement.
{"formula": "KPb2F5", "space_group": "Cmcm", "property": "band gap", "method": {"name": "HSE06, without phonons or spin–orbit coupling, but for the values that name the coupling", "program": "dft", "known_error": "In our tests on ten halides of Tl or Pb, HSE06 without spin–orbit coupling missed the measured gap by 0.3 eV on average, either way."}, "notes": ["HSE06's band edges were sought on its k-mesh, at points where the ground state's bands lie at or near their edges, and where its own levels pointed to a narrower gap. So a place that symmetry doesn't fix is usually taken from those bands, and is only rough.", "The change that spin–orbit coupling makes to the gap is from HSE06 made self-consistent with it.", "In our tests on five halides of Tl or Pb, HSE06's gap with the coupling was 0.4 to 1.0 eV narrower than the measured one.", "Coordinates of k are in the reciprocal axes of the conventional cell."], "structure": {"cell": {"a": 4.68, "b": 12.439, "c": 12.79}, "sites": [["K", "4c", 0, 0.1875, 0.25], ["Pb", "8f", 0, 0.1384, 0.5673], ["F", "4c", 0, 0.7897, 0.25], ["F", "8f", 0, 0.0506, 0.0997], ["F", "8f", 0, 0.2982, 0.0602]], "relaxed_in": "r²SCAN", "starting_structure": "a calculated one from the Alexandria database"}, "values": {"band_gap_eV": 4.96, "gap_type": "indirect, but nearly direct", "valence_top_at": "near k = (0.46, 0, 0)", "conduction_bottom_at": "zone-boundary point k = (0.5, 0.5, 0)", "least_direct_gap_eV": 4.97, "least_direct_gap_at": "zone-boundary point k = (0.5, 0.5, 0)", "band_gap_with_spin_orbit_eV": 4.58, "least_direct_gap_with_spin_orbit_eV": 4.59}, "ground_state": {"method": "r²SCAN", "program": "dft", "energy_above_hull_meV_per_atom": 72, "band_gap_eV": 4.2, "band_gap_with_spin_orbit_eV": 3.8, "magnetic_order": "none"}, "notes_on_the_results": {"notes": ["At their nearest, the two edges' k-points lie 0.26 Å⁻¹ apart."]}, "run_times": {"this_property": ["HSE06 single point with band energies, 2 runs (16 atoms, bands at 2 k-points): 14 s (12 k-points) and 17 s (24 k-points) on 16 vCPUs (Intel Xeon).", "HSE06+SOC single point with band energies (16 atoms, 12 k-points, bands at 2 k-points): 67 s on 32 vCPUs (Intel Xeon).", "Together these used 44 vCPU-minutes."]}}